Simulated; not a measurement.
{"formula": "CeP", "space_group": "Fm-3m", "property": "optical response and colour of a metal", "method": {"name": "r²SCAN+rVV10", "program": "dft", "known_error": "In our tests on 21 metals, its reflectance near 633 nm missed the measured one by 4 percentage points in the median, but by 19 to 28 in copper, TiN and AuAl₂, and in an earlier test by 38 in VN."}, "notes": ["The spectrum is that of independent particles, without local fields or spin–orbit coupling. The free electrons' damping isn't calculated, but taken as 0.1 eV. The transitions between bands are smeared by 0.1 eV, and their lifetimes, which would smooth peaks and dips, are left out.", "A reflectance is a flat surface's at normal incidence, and the colour is that of its mirror reflection in daylight. They and ε are means over polarisations. The film is free-standing and has that mean ε, and the sunlight is AM1.5G. The sphere is far smaller than the wavelength, and a value for a range is a mean over photon energy.", "These are the figures of the magnetic order that is given, and can change much with that order. The plasma energy and colour can be far off if the moments are false. Correlation, which makes the electrons of a narrow f band heavier, is left out, so the real plasma energies are probably lower. r²SCAN+rVV10 misplaces the f levels of Ce, so the transitions from or to them are unreliable.", "The lowest plasmon is taken as the first energy at which ε₁ rises through zero with an ε₂ under 2, or under 5 if that zero is sharp. The strongest peak of energy loss can lie far higher. Over 8 eV ε₁ often grazes zero, so the plasmon can be many eV wide, and another zero could have counted. Its energy hasn't been tested against measurement.", "The remaining notes are on the crystal's structure and ground state.", "r²SCAN leaves the 4f electron of trivalent Ce at the Fermi level, which can make an insulator a metal. A partly filled 4f shell has several states in r²SCAN, and a calculation can end in one that is up to 0.1 eV per atom above the lowest.", "r²SCAN+rVV10 can give a metal moments that are too large, or that the real one lacks, and can choose the wrong order."], "caution": "The crystal's structure or ground state is in some doubt; see the notes after the results.", "values": {"unscreened_plasma_energy_of_free_electrons_eV": 2.11, "lowest_plasmon_eV": 11.13, "interband_onset_eV": null, "reflectance_percent": {"450 nm": 37, "550 nm": 38, "633 nm": 36, "650 nm": 35}, "permittivity_at_633_nm": {"ε1": 12, "ε2": 8.1}, "interband_ε2": {"0.5 eV": 15, "0.75 eV": 6.7, "1 eV": 2.7, "1.25 eV": 5.0, "1.5 eV": 6.3, "2 eV": 8.5, "3 eV": 10, "5 eV": 7.2}, "colour_CIELAB": {"L*": 68, "a*": 0, "b*": 1, "C*": 1}, "sunlight_absorbed_by_an_opaque_piece_percent": 65, "daylight_through_a_10_nm_film_percent": 38, "absorption_of_a_small_sphere_in_water_um2_per_um3": {"400 to 700 nm": 11, "700 to 1350 nm": 4.0}, "mean_interband_ε2_from_800_to_2500_nm": 6.2}, "structure": {"cell": {"a": 5.895}, "sites": [["Ce", "4a", 0, 0, 0], ["P", "4b", 0.5, 0.5, 0.5]], "relaxed_in": "r²SCAN+rVV10", "starting_structure": "a measured one from the Crystallography Open Database"}, "ground_state": {"method": "r²SCAN+rVV10", "program": "dft", "energy_above_hull_meV_per_atom": 0, "magnetic_order": "ferromagnetic", "kind_of_order_is_decided_in_this_method": false}, "notes_on_the_results": {"notes": ["The mean ε₁ first rises through zero at 0.81 eV, but with an ε₂ of 5.8 that is too damped to count as a plasmon. The lowest zero that is sharp, or has little loss, is the plasmon at 11.13 eV.", "Up to 8 eV, the mean ε₂ of the transitions between bands has local peaks of 11 at 3.3 eV and 9.7 at 6.8 eV. It is already over 1 at 0.3 eV, the lowest energy that is looked at, so no onset is given. A clear window, in which it stays under 1 just above the plasmon, is looked for only where the plasmon lies under 5 eV.", "Between 0.5 and 5 eV, a small sphere of it in water absorbs with its most prominent peak at 0.80 eV, where its cross-section for each volume is 11 μm² per μm³ and ε is −0.31 + 6.1i. By 5 eV that cross-section has risen further, to 45. The sphere's plasmon needs ε₁ near −3.5 and a small ε₂.", "The remaining notes are on the crystal's structure and ground state.", "The magnetic order is undecided, since the lowest states are too close to rank with confidence."]}, "run_times": {"this_property": ["r²SCAN+rVV10 single point with independent-particle optics (2 atoms, 16×16×16 k-mesh, 27 empty bands, spin-polarised): 1.9 min on 4 vCPUs (AMD EPYC)."]}}